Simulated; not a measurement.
{"formula": "MoRhPd2", "space_group": "R3m", "property": "electric field gradients and quadrupole couplings", "method": {"name": "r²SCAN", "program": "our DFT code", "known_error": "In our tests on 74 crystals, 83 quadrupole couplings of various elements lay typically 10% from the measured ones, and within 25% four times in five, though small ones can be far off."}, "notes": ["The gradients are for atoms at rest. Vzz is the tensor's principal value of largest size. A coupling is the size of eQVzz/h, for the isotope's tabulated quadrupole moment Q (Stone, IAEA, INDC(NDS)-0833, 2021). A site's number counts its element's sites in the structure's order."], "caution": "Some of these results are doubtful; see the notes after them.", "structure": {"cell": {"a": 2.747, "c": 27.05}, "sites": [["Mo", "3a", 0, 0, 0], ["Rh", "3a", 0, 0, 0.2549], ["Pd", "3a", 0, 0, 0.5025], ["Pd", "3a", 0, 0, 0.7499]], "relaxed_in": "r²SCAN", "starting_structure": "a calculated one from the Alexandria database"}, "values": {"sites": {"Mo": {"Vzz_1e21_V_per_m2": -0.82, "asymmetry": 0.0, "Vzz_axis": "along c", "isotope": "95Mo", "quadrupole_coupling_size_MHz": 0.435, "highest_NQR_line_MHz": 0.131}, "Rh": {"Vzz_1e21_V_per_m2": 2.04, "asymmetry": 0.0}, "Pd1": {"Vzz_1e21_V_per_m2": -0.16, "asymmetry": 0.0, "isotope": "105Pd", "quadrupole_coupling_size_MHz": 2.55, "highest_NQR_line_MHz": 0.764}, "Pd2": {"Vzz_1e21_V_per_m2": 7.57, "asymmetry": 0.0, "isotope": "105Pd", "quadrupole_coupling_size_MHz": 121, "highest_NQR_line_MHz": 36.2}}}, "ground_state": {"method": "r²SCAN", "program": "our DFT code", "energy_above_hull_meV_per_atom": 86, "magnetic_order": "none"}, "notes_on_the_results": {"notes": ["By Löwdin's projections, Mo's d orbitals hold 5.18 electrons, and dxy + dx²−y² − (dxz + dyz)/2 − dz² is +0.20, with z along the axis of Vzz. These counts move charge from anions to cations, so they compare only between sites with like neighbours, and to about 0.03 electron. A positive imbalance makes Vzz more positive, but uneven p orbitals, which aren't counted, often outweigh it.", "The gradient at Pd1 and Pd2 is what is left of large parts that cancel. In our repeats of gradients over 0.3 × 10²¹ V/m² that passed our other checks, our DFT code's and VASP's sizes differed by over a quarter at 3 of 36 sites of Pd and 12 of 55 of Pt.", "At Rh, Pd1 and Pd2, a coarser mesh of k-points may change the gradient by up to a quarter, or by 0.04 × 10²¹ V/m² where it is small."]}, "run_times": {"this_property": ["Our DFT code, r²SCAN single point with electric field gradients (4 atoms, 21,296 k-points): 60 s on 16 vCPUs (Intel Xeon).", "Our DFT code, r²SCAN single point with electric field gradients (4 atoms, 6,912 k-points): 82 s on 4 vCPUs (Intel Xeon).", "Our DFT code, r²SCAN single point (4 atoms, 3,456 k-points): 41 s on 4 vCPUs (Intel Xeon).", "Together these used 24 vCPU-minutes."]}}